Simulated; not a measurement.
{"formula": "Ca2CuO3", "space_group": "Immm", "property": "shifts of the vibrations at Γ with pressure", "method": {"name": "harmonic modes at Γ, from force constants by displacements in r²SCAN, in cells with 2% less and more volume, with the shape and atoms relaxed, in the same magnetic order", "program": "The DFT code, with our own scripts for the modes and their slopes", "known_error": "We haven't tested a magnet's slopes against measurement, but in 14 insulators without moments, half of 62 measured slopes, all under 10 cm⁻¹ per GPa, were met within 0.4."}, "notes": ["A Grüneisen parameter is −d ln ν/d ln V, and a slope is that times the frequency over the bulk modulus, both at zero pressure and 0 K.", "In our tests, two codes' Grüneisen parameters differed by up to 0.15 for lines above 170 cm⁻¹, and mostly by up to 0.4 for those from 90 to 150, and none under 90 was compared. For a line near 90 cm⁻¹ that pressure softens fast, they were −5.9 and −4.4.", "Polar modes are taken at their transverse frequencies.", "The magnetic order lowers the symmetry, and so splits some lines. Their means are given.", "The remaining notes are on the crystal's structure and ground state.", "r²SCAN can choose the wrong magnetic order, or give one to a crystal that really has none."], "caution": "The crystal's structure or ground state is in some doubt; see the notes after the results.", "structure": {"cell": {"a": 3.248, "b": 3.774, "c": 12.141}, "sites": [["Ca", "4i", 0, 0, 0.3504], ["Cu", "2a", 0, 0, 0], ["O", "2d", 0.5, 0, 0.5], ["O", "4i", 0, 0, 0.1604]], "relaxed_in": "r²SCAN", "starting_structure": "a measured one from the Crystallography Open Database"}, "values": {"highest_mode_slope_cm-1_per_GPa": 8.2, "highest_mode_gruneisen_parameter": 1.48, "least_gruneisen_parameter_of_modes_from_50_cm-1": 0.5, "modes": [{"frequency_cm-1": 166, "symmetry": "B2g", "allowed_in": "Raman", "gruneisen_parameter": 0.5, "slope_cm-1_per_GPa": 0.7, "kinetic_energy_and_motion": "Ca 74%, O 26%"}, {"frequency_cm-1": 193, "symmetry": "B3g", "allowed_in": "Raman", "gruneisen_parameter": 1.71, "slope_cm-1_per_GPa": 2.8, "kinetic_energy_and_motion": "Ca 99%"}, {"frequency_cm-1": 213, "symmetry": "B2g", "allowed_in": "Raman", "gruneisen_parameter": 3.38, "slope_cm-1_per_GPa": 6.0, "kinetic_energy_and_motion": "O 74%, Ca 26%"}, {"frequency_cm-1": 311, "symmetry": "Ag", "allowed_in": "Raman", "gruneisen_parameter": 1.54, "slope_cm-1_per_GPa": 4.0, "kinetic_energy_and_motion": "Ca 99%"}, {"frequency_cm-1": 321, "symmetry": "B3g", "allowed_in": "Raman", "gruneisen_parameter": 1.71, "slope_cm-1_per_GPa": 4.5, "kinetic_energy_and_motion": "O 99%"}, {"frequency_cm-1": 331, "symmetry": "B2u", "allowed_in": "infrared", "gruneisen_parameter": 1.38, "slope_cm-1_per_GPa": 3.8, "kinetic_energy_and_motion": "O 77%, Cu 22%"}, {"frequency_cm-1": 399, "symmetry": "B1u", "allowed_in": "infrared", "gruneisen_parameter": 1.24, "slope_cm-1_per_GPa": 4.1, "kinetic_energy_and_motion": "O 79%, Cu 19%"}, {"frequency_cm-1": 499, "symmetry": "B1u", "allowed_in": "infrared", "gruneisen_parameter": 1.26, "slope_cm-1_per_GPa": 5.2, "kinetic_energy_and_motion": "O 90%; stretches Cu–O"}, {"frequency_cm-1": 531, "symmetry": "Ag", "allowed_in": "Raman", "gruneisen_parameter": 0.93, "slope_cm-1_per_GPa": 4.1, "kinetic_energy_and_motion": "O 99%; stretches Cu–O"}, {"frequency_cm-1": 667, "symmetry": "B2u", "allowed_in": "infrared", "gruneisen_parameter": 1.48, "slope_cm-1_per_GPa": 8.2, "kinetic_energy_and_motion": "O 86%; stretches Cu–O"}], "other_modes_as_cm-1_and_gruneisen_parameter": [[176, 2.37], [191, 1.8], [203, 2.13], [267, 1.72], [294, 1.72]], "bulk_modulus_GPa": 120, "percent_change_of_axes_for_1_percent_of_volume": {"a": 0.51, "b": 0.26, "c": 0.23}}, "ground_state": {"method": "r²SCAN", "program": "dft", "energy_above_hull_meV_per_atom": 0, "magnetic_order": "antiferromagnetic"}, "notes_on_the_results": {"notes": ["A separate calculation of its harmonic spectrum, by frozen waves, found no imaginary mode at its own wavevectors.", "The remaining notes are on the crystal's structure and ground state.", "Without a U, the gap in r²SCAN of a compound with moments on an open d shell can be several times too narrow."]}, "run_times": {"this_property": ["r²SCAN relaxation in a fixed cell, 7 runs (12 atoms, 288 k-points, spin-polarised): from 30 s (1 step) to 82 s (5 steps) on 16 vCPUs, summing to 5.6 min.", "r²SCAN finite-difference Γ-point phonons with their ground state, 3 runs (12 atoms, 160 k-points, spin-polarised): 7.0 to 13 min each on 16 vCPUs, summing to 28 min.", "Together these used 9.0 vCPU-hours."]}}